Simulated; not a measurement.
{"formula": "Co2Ir", "space_group": "Cmcm", "property": "magnetic moments under pressure", "method": {"name": "r²SCAN, from cells of slightly less and more volume with the shape and atoms relaxed, at 0 K", "program": "dft", "known_error": "In our tests of r²SCAN on three strongly magnetic metals, the net moment's fall with pressure was within 12% of the measured one in two of them, but three times too small in YFe₂, and in 29 crystals whose d ln m/d ln V was 1 or more, another meta-GGA found no magnetic order in half, and typically differed by a factor of two in the rest."}, "notes": ["The values leave out spin–orbit coupling.", "The remaining notes are on the crystal's structure and ground state.", "r²SCAN puts the magnetic metals Cr, Fe and Co too low in energy beside many of their compounds, so one that has been made can seem unstable, most of all where that element is among its competing phases.", "The magnetic orders were compared without spin–orbit coupling, which is strong on Ir, and can change which is lowest.", "r²SCAN can give a metal moments that are too large, or that the real one lacks, and can choose the wrong order."], "caution": "The crystal's structure or ground state is in some doubt; see the notes after the results.", "structure": {"cell": {"a": 2.642, "b": 13.292, "c": 4.16}, "sites": [["Co", "4c", 0, 0.0586, 0.25], ["Co", "4c", 0, 0.7224, 0.25], ["Ir", "4c", 0, 0.3897, 0.25]], "relaxed_in": "r²SCAN", "starting_structure": "a calculated one from the Alexandria database"}, "values": {"log_moment_slope_with_log_volume": 1.03, "hydrostatic_bulk_modulus_GPa": 246}, "ground_state": {"method": "r²SCAN", "program": "dft", "energy_above_hull_meV_per_atom": 37, "magnetic_order": "ferromagnetic"}, "notes_on_the_results": {"notes": ["With 2% less and more volume (steps of 0.02 in ln V), and the shape and atoms relaxed, in the same magnetic order, the pressure changes by +5.15 and −4.67 GPa, which is a bulk modulus of 246 GPa. Each 1% of volume changes a by 0.35%, b by 0.32% and c by 0.33%.", "The integral of the spin density's size, which is 1.73 μB per atom, changes by −2.07% when squeezed and by +2.04% when stretched, so d ln m/d ln V is 1.03. The net moment changes by −0.089 and +0.088 μB per formula unit.", "The remaining notes are on the crystal's structure and ground state.", "Another structure of this formula, one from Alexandria in space group Cm, lies 16 meV per atom below the crystal."]}, "run_times": {"this_property": ["r²SCAN relaxation in a fixed cell, 8 runs (6 atoms, 1,260 k-points, spin-polarised): from 16 s (3 steps) to 25 s (4 steps) on 16 vCPUs (AMD EPYC), summing to 2.8 min."]}}